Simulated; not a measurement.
{"formula": "Ba2CuUS5", "space_group": "Cmc2_1", "property": "electric field gradients and quadrupole couplings", "method": {"name": "r²SCAN+rVV10", "program": "dft", "known_error": "In our tests on 74 crystals, none a known magnet or with a U, 83 quadrupole couplings lay typically 10% from the measured ones, but small ones can be far off, and in four salts with nearly degenerate d orbitals Fe's Mössbauer splittings were mostly 1.6 to 3 times too large."}, "notes": ["The gradients are for atoms at rest. Vzz is the tensor's principal value of largest size. A coupling is the size of eQVzz/h, for the isotope's tabulated quadrupole moment Q (Stone, IAEA, INDC(NDS)-0833, 2021). A site's number counts its element's sites in the structure's order.", "Spin–orbit coupling is left out, which can move the gradients at and beside U. In our tests it moved some heavy elements' by next to nothing, and Bi's in Bi₂Se₃ by over half.", "The gradients are those of the magnetic state, whose order, uneven filling of the orbitals or slight distortion can give a site a gradient or an asymmetry that the structure's symmetry forbids. Where it makes a site's atoms differ, the largest is given. An NQR line leaves out the hyperfine field of that order, which would split it.", "The remaining notes are on the crystal's structure and ground state.", "A partly filled 5f shell has several states in r²SCAN, and a calculation can end in one that is up to 0.1 eV per atom above the lowest, with another gap and another ranking of the magnetic orders.", "The ground state's moments on uranium are the spins alone, without the orbital moments that spin–orbit coupling brings. The real moments on uranium, and their order, may be quite different, or they may vanish.", "r²SCAN puts the filled 5f levels of uranium too high and the empty ones too low, so the real gap may be much wider than r²SCAN's.", "The ground state's band edges weren't searched for again with spin–orbit coupling, so its gap with that may be too wide. The ground state's two gaps alone don't show whether spin–orbit coupling has inverted the bands.", "r²SCAN+rVV10 can choose the wrong magnetic order, or give one to a crystal that really has none."], "caution": "Some of these results are doubtful; see the notes after them.", "structure": {"cell": {"a": 4.103, "b": 17.442, "c": 12.753}, "sites": [["Ba", "4a", 0, 0.1133, 0], ["Ba", "4a", 0, 0.1171, 0.361], ["Cu", "4a", 0, 0.4355, 0.2676], ["U", "4a", 0, 0.1935, 0.6735], ["S", "4a", 0, 0.0481, 0.6772], ["S", "4a", 0, 0.3004, 0.0358], ["S", "4a", 0, 0.3057, 0.3126], ["S", "4a", 0, 0.3409, 0.6794], ["S", "4a", 0, 0.4999, 0.4218]], "relaxed_in": "r²SCAN+rVV10", "starting_structure": "a calculated one from the Alexandria database"}, "values": {"sites": {"Ba1": {"Vzz_1e21_V_per_m2": 9.6, "asymmetry": 0.93, "isotope": "137Ba", "quadrupole_coupling_size_MHz": 54.8, "highest_NQR_line_MHz": 31.1}, "Ba2": {"Vzz_1e21_V_per_m2": 8.68, "asymmetry": 0.3, "isotope": "137Ba", "quadrupole_coupling_size_MHz": 49.5, "highest_NQR_line_MHz": 25.1}, "Cu": {"Vzz_1e21_V_per_m2": -4.69, "asymmetry": 0.86, "Vzz_axis": "towards a neighbouring S", "isotope": "63Cu", "quadrupole_coupling_size_MHz": 24.9, "highest_NQR_line_MHz": 13.9}, "U": {"Vzz_1e21_V_per_m2": null}, "S1": {"Vzz_1e21_V_per_m2": 4.1, "asymmetry": 0.93, "isotope": "33S", "quadrupole_coupling_size_MHz": 6.88, "highest_NQR_line_MHz": 3.91}, "S2": {"Vzz_1e21_V_per_m2": -2.38, "asymmetry": 0.24, "isotope": "33S", "quadrupole_coupling_size_MHz": 3.99, "highest_NQR_line_MHz": 2.01}, "S3": {"Vzz_1e21_V_per_m2": 1.69, "asymmetry": 0.57, "isotope": "33S", "quadrupole_coupling_size_MHz": 2.83, "highest_NQR_line_MHz": 1.49}, "S4": {"Vzz_1e21_V_per_m2": -0.81, "asymmetry": 0.88, "isotope": "33S", "quadrupole_coupling_size_MHz": 1.35, "highest_NQR_line_MHz": 0.758}, "S5": {"Vzz_1e21_V_per_m2": 5.7, "asymmetry": 0.36, "isotope": "33S", "quadrupole_coupling_size_MHz": 9.56, "highest_NQR_line_MHz": 4.88}}}, "ground_state": {"method": "r²SCAN+rVV10", "program": "dft", "energy_above_hull_meV_per_atom": 7, "magnetic_order": "antiferromagnetic"}, "notes_on_the_results": {"notes": ["In 10²¹ V/m², Vzz comes out as +30.1 (asymmetry 0.91) at U. That isn't given as a value, since the f shell may be partly filled, and this calculation can't be relied on for which of its orbitals are filled.", "By Löwdin's projections, Cu's d orbitals hold 9.70 electrons, and dxy + dx²−y² − (dxz + dyz)/2 − dz² is −0.02, with z along the axis of Vzz. These counts move charge from anions to cations, so they compare only between sites with like neighbours, and to about 0.03 electron. A positive imbalance makes Vzz more positive, but uneven p orbitals, which aren't counted, often outweigh it.", "Where the asymmetry is near 1, Vzz's sign and axis say little."]}, "run_times": {"this_property": ["r²SCAN+rVV10 single point with electric field gradients (36 atoms, 96 k-points, spin-polarised): 13 min on 16 vCPUs (Intel Xeon).", "r²SCAN+rVV10 single point (36 atoms, 96 k-points, spin-polarised): 16 min on 16 vCPUs (Intel Xeon).", "Together these used 7.6 vCPU-hours."]}}